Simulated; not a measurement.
{"formula": "OsBrCl3", "space_group": "P2_1/c", "property": "orbital make-up of the electronic states", "method": {"name": "r²SCAN+rVV10, with Löwdin's projections of the states", "program": "our DFT code", "known_error": "In our tests on 61 crystals, our DFT code and VASP agreed within 0.05 eV on a centre and 1 point on a share nine times in ten, but another choice of orbitals often changes a share by 10 to 60% of itself, and typically moves a centre by 0.1 eV, or by 0.3 for an early metal's d and 0.7 for a metal's p."}, "notes": ["Our DFT code projects the states on free atoms' orbitals, made orthogonal by Löwdin's method, and our own script averages over energy, so counts and shares are approximate.", "A shell's centre is the mean energy of the middle 80% of its filled states, over all its element's atoms, and its marks are the means around their 10% and 90% points. Its count includes its share of the bonds, so a formally empty shell has one too.", "Energies are from the valence-band top, and states are counted down to −12 eV, or −17 for Br 4p and Cl 3p. A shell may have gaps between its marks, so its centre is a mean and needn't be a level. Weight in a distant band can pull a mark far out, and the centre too.", "The shares of the highest filled and the lowest empty state are means over any states that are degenerate with them. Those within 0.3 eV can differ, since a flatter band nearby can outweigh that state.", "The rest of the states lies in shells that aren't named, such as most elements' outer s, or in no orbital, as between the atoms. Most metals' empty p shells aren't projected on, so their neighbours' counts and shares take in part of that weight.", "These states are calculated without spin–orbit coupling, which would split Br 4p and Os 5d.", "The remaining notes are on the crystal's structure and ground state.", "Without a U, the gap in r²SCAN+rVV10 of a compound with moments on an open d shell can be several times too narrow.", "The magnetic orders were compared without spin–orbit coupling, which is strong on Os, and can change which is lowest.", "r²SCAN+rVV10 can choose the wrong magnetic order, or give one to a crystal that really has none."], "caution": "The crystal's structure or ground state is in some doubt; see the notes after the results.", "values": {"filled_shells": {"Os 5d": {"electrons_per_atom": 6.2, "centre_eV": -3.0, "lower_mark_eV": -5.7, "upper_mark_eV": -0.3}, "Br 4p": {"electrons_per_atom": 5.2, "centre_eV": -2.17, "lower_mark_eV": -4.8, "upper_mark_eV": -0.6}, "Cl 3p": {"electrons_per_atom": 5.2, "centre_eV": -3.61, "lower_mark_eV": -5.9, "upper_mark_eV": -1.2}}, "shares_within_0.3_eV_of_the_valence_band_top_percent": {"Os 5d": 50, "Cl 3p": 28, "Br 4p": 20, "the rest": 2}, "shares_within_0.3_eV_of_the_conduction_band_bottom_percent": {"Os 5d": 61, "Cl 3p": 21, "Br 4p": 16, "the rest": 2}, "shares_of_the_highest_filled_state_percent": {"Os 5d": 52, "Cl 3p": 30, "Br 4p": 16, "the rest": 2}, "shares_of_the_lowest_empty_state_percent": {"Os 5d": 64, "Cl 3p": 19, "Br 4p": 14, "the rest": 2}}, "structure": {"cell": {"a": 8.699, "b": 5.906, "c": 13.202, "beta": 132.26}, "sites": [["Os", "4e", 0.0033, 0.0623, 0.1331], ["Br", "4e", 0.3459, 0.217, 0.264], ["Cl", "4e", 0.1036, 0.7391, 0.5686], ["Cl", "4e", 0.1236, 0.6098, 0.8398], ["Cl", "4e", 0.3111, 0.1028, 0.9922]], "relaxed_in": "r²SCAN+rVV10", "starting_structure": "a calculated one from the Alexandria database"}, "ground_state": {"method": "r²SCAN+rVV10", "program": "our DFT code", "energy_above_hull_meV_per_atom": 57, "magnetic_order": "antiferromagnetic"}, "notes_on_the_results": {"notes": ["The remaining notes are on the crystal's structure and ground state.", "Started from a learned potential's guess instead, DFT relaxes the crystal into another form, with space group P2_1/c and 23.88 Å³ per atom, which is 4 meV per atom lower.", "By the formula's charges, its Os has four 5d electrons, and in an octahedron spin–orbit coupling usually leaves such an ion with no moment (J = 0). So the real crystal may well have no moments on Os, and no order of them. In our tests K₂OsBr₆ and Ba₂YIrO₆ kept their moments even with the coupling, though both are really non-magnetic (Warzanowski et al., doi:10.1103/PhysRevB.108.125120, 2023; and Hammerath et al., arXiv:1707.06027, 2017)."]}, "run_times": {"this_property": ["Our DFT code, r²SCAN+rVV10 single point with density of states (20 atoms, 60 k-points, 420-point k-mesh for the density of states, spin-polarised): 5.8 min on 16 vCPUs (Intel Xeon)."]}}